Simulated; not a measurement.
{"formula": "Sr3V5O12", "space_group": "I4_1/acd", "property": "magnetic ground state among collinear orders", "method": {"name": "r²SCAN+U (U = 1 eV on V)", "program": "dft", "known_error": "On oxides and halides with a U in our tests, it told rightly whether a magnet has a net moment or is an antiferromagnet in 158 of 184, missed measured ordered moments by 0.3 μB on average, and gave an order to 10 of 11 that really have none. Its competing phases and elements may have used any of our builds. Put on one zero, their energies agreed within 0.13 meV per atom in nine of ten, but about one magnetic run in fifty ended in another state."}, "notes": ["The moments are spins alone, and a site's is that within a sphere whose radius is about 0.4 of its atom's shortest bond.", "A label such as V2 counts that element's sites, in the structure's order.", "In our tests on oxides, the gap in r²SCAN with a U missed measured ones by 0.5 eV on average, and was about as often too wide as too narrow.", "With a U, an order of the d orbitals can distort a crystal far more than it really does."], "caution": "Some of these results are doubtful; see the notes after them.", "structure": {"origin_choice": 2, "cell": {"a": 12.717, "c": 12.748}, "sites": [["Sr", "8b", 0, 0.25, 0.125], ["Sr", "16e", 0.1243, 0, 0.25], ["V", "8a", 0, 0.25, 0.375], ["V", "16c", 0, 0, 0], ["V", "16e", 0.3753, 0, 0.25], ["O", "32g", 0.0367, 0.0473, 0.6522], ["O", "32g", 0.0458, 0.1498, 0.9636], ["O", "32g", 0.148, 0.0356, 0.4581]], "relaxed_in": "r²SCAN+U (U = 1 eV on V)", "starting_structure": "a calculated one from the Alexandria database"}, "values": {"magnetic_order": "ferromagnetic", "kind_of_order_is_decided_in_this_method": true, "net_moment_μB_per_formula_unit": 7.0, "magnetisation_T": 0.32, "site_moments_μB": {"V2": 1.62, "V1": 0.8, "V3": 0.75, "O3": -0.03}, "list_of_orders": [{"order": "parallel spins", "energy_meV_per_magnetic_atom": 0}, {"order": "spins opposed in all of the V1–V2 pairs at 3.56 Å, none of the V2–V3 pairs at 3.56 Å and none of the V3–V3 pairs at 3.90 Å", "energy_meV_per_magnetic_atom": 18.7}, {"order": "spins opposed in none of the V1–V2 pairs at 3.56 Å, half of the V2–V3 pairs at 3.56 Å and none of the V3–V3 pairs at 3.90 Å", "energy_meV_per_magnetic_atom": 25}]}, "ground_state": {"method": "r²SCAN+U", "program": "dft", "energy_above_hull_meV_per_atom": 32}, "notes_on_the_results": {"notes": ["By their coarse meshes of k-points, the list's energies can be several meV off.", "The crystal's structure is within 0.1 Å of space group Ia-3d.", "The crystal's relaxation began in space group Ia-3d with 80 atoms in the primitive cell, and didn't keep that symmetry.", "This is the lowest state found from 16 collinear starts. The list's distances and energies, per V, are from rougher runs with fewer k-points, on the structure relaxed from parallel spins. With the full k-points, and relaxed only where that promised a gain, the best other state lies 18.7 meV per V higher. The list leaves out further states, from +26 up.", "The electrons with a U may settle in several states, and this is the lowest that a search found in this cell. The orbitals with a U have less symmetry than the starting structure, and the atoms were free to follow. A run that starts from free atoms' orbitals, with high parallel spins, ends instead in a metal. That lies 10 meV per atom above the lowest state that a search of the orbitals finds, with both on a starting guess that a learned potential had relaxed and DFT hadn't."]}}